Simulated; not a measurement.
{"fragment": "CH2CHCCH", "formula": "C4H4", "face": "IrSi(011)", "about": "Part of a network of reactions for the thermal atomic layer deposition of IrSi on itself. The slab was cut from the crystal at rev-vdW-DF2's lattice (a = 5.556, b = 3.295, c = 6.265 Å), and is 7.4 Å thick, with its lowest 50% of atoms held and Si outermost. In rev-vdW-DF2 it had the lowest surface energy, by only 1 to 3%, of 38 endings of 9 low-index faces that aren't polar, each in its smallest cell, at chemical potentials midway between those of the film's equilibria with its two neighbouring solids. In rev-vdW-DF2's tests of this slab with Cl, CO and an adatom, a finer k-mesh than the energies' moved an energy of adsorption by up to 0.03 eV (1.6%), and more held layers by 0.07 eV (4.1%), where the percentages are of those energies' mean size.", "method": "Plane-wave PAW DFT. rev-vdW-DF2 made the structures and vibrations, from starts that learned potentials proposed, and r²SCAN+rVV10, optB88-vdW and RPBE are single points on those structures. optB88-vdW is close kin to rev-vdW-DF2, so their agreement shows little, and RPBE has no dispersion, so it binds large fragments too weakly. A star marks what is adsorbed. Each fragment is alone in its cell on a clean face, where a film that grows is crowded and rough. Energies are electronic, with no zero-point energy unless they say so. The slab is Ir48Si48, with its lowest 48 atoms held, in a cell of 1.57 nm² by 22.5 Å, with a dipole correction. Its k-mesh is 2×2 shifted for structures and 2×2 shifted for energies, which are extrapolated from a Gaussian smearing of 0.2 eV. Each energy had a search for lower electronic states. rev-vdW-DF2's also tested for a magnet, and the other methods have spin only where it found one. Free molecules and solids were relaxed in rev-vdW-DF2 too, in cells and meshes of their own, and each method has one cutoff for them and the slab. Atoms count as bonded within 1.22 times the sum of their covalent radii plus 0.1 Å, and hollows of different stacking aren't told apart. Wavenumbers are with the slab held still, so by the reduced mass the stretch of a bond to one of its atoms is too low, by up to about half where that atom is much the lighter.", "search": "The learned potential PET-MAD relaxed 112 starts, which were made by docking it at random sites. It then tried 64 changes to the lowest. Another learned potential relaxed 144 more starts. DFT relaxed 4 of the proposed structures.", "known_errors": ["Against 9 binding energies of H, O and small molecules on Ru, Rh and Ir, derived from measurements, the mean absolute error was 0.33 eV (29% of the mean size) in rev-vdW-DF2, 0.49 (43%) in r²SCAN+rVV10, 0.33 (29%) in optB88-vdW and 0.29 (25%) in RPBE. In rev-vdW-DF2, all of them were too strong. RPBE's error is mostly that of NH₃ and two alkanes, which it binds too weakly or not at all. In rev-vdW-DF2, 7 differences between them of over 0.2 eV (0.61 on average) were 25% off, and 100% had the right sign. So rev-vdW-DF2 missed our pass mark (0.2 eV and 25%, with differences under 50% off and 85% right in sign). Trends between faces are barely tested. No measured case had a halogen, a precursor or a large ligand, or was on Mo or a compound.", "A random 75 early fragments were searched again, about three times as hard and from another seed. In rev-vdW-DF2 that found a state over 0.1 eV lower (3% of a mean formation energy) in 6 of them, by at most 0.8 eV. The larger ones among them had had about 50 to 65 starts on PET-MAD, where later ones have 112."], "adsorption_energy_eV": {"reaction": "CH2CHCCH(g) → CH2CHCCH*", "rev-vdW-DF2": -2.82, "r²SCAN+rVV10": -3.23, "optB88-vdW": -2.54, "RPBE": -1.66, "range": "1.57 eV, 61% of their mean size (0.69 eV without RPBE)", "signs": "agree"}, "formation_energy_eV": {"reaction": "4 CH4(g) → CH2CHCCH* + 6 H2(g)", "rev-vdW-DF2": 4.08, "r²SCAN+rVV10": 4.4, "optB88-vdW": 4.26, "RPBE": 5.46, "range": "1.38 eV, 30% of their mean size (0.32 eV without RPBE)", "signs": "agree"}, "desorption": {"about": "Whole, by detailed balance with an ideal gas, assuming that every collision sticks with no barrier, on 15 sites a nm². It may react sooner. The adsorbate's atoms vibrate harmonically on a rigid slab, with imaginary modes and those under 50 cm⁻¹ raised to that, which understates the entropy of what is loosely bound.", "°C": [200, 300, 400], "rev-vdW-DF2_zero_point_change_on_adsorbing_eV": 0.07, "free_energy_of_adsorption_at_10_Pa_eV": {"rev-vdW-DF2": [-1.31, -0.99, -0.68], "r²SCAN+rVV10": [-1.71, -1.4, -1.09], "optB88-vdW": [-1.02, -0.71, -0.4], "RPBE": [-0.14, 0.17, 0.48]}, "log10_rate_constant_per_s": {"rev-vdW-DF2": [-9.9, -4.7, -1.1], "r²SCAN+rVV10": [-14.2, -8.3, -4.2], "optB88-vdW": [-6.8, -2.2, 1.0], "RPBE": [2.5, 5.5, 7.6], "range": [16.7, 13.8, 11.8], "range_without_RPBE": [7.4, 6.1, 5.2]}}, "in_rev-vdW-DF2": {"bonded": "C to 1 Ir and 1 Si; C to 2 Ir; C to 1 Ir; C to 1 Si", "bonds_to_the_slab_Å": {"C1–Si(s)": [1.9], "C1–Ir(s)": [2.17], "C3–Ir(s)": [2.11, 2.42], "C4–Ir(s)": [2.48], "C6–Si(s)": [1.9]}, "own_bonds_Å": {"C1–H2": 1.1, "C1–C3": 1.48, "C3–C4": 1.4, "C4–H5": 1.1, "C4–C6": 1.51, "C6–H7": 1.1, "C6–H8": 1.1}, "bader_charge_e": -1.45, "bader_charges_e": {"C1": -0.74, "H2": 0.05, "C3": -0.2, "C4": -0.07, "H5": 0.05, "C6": -0.6, "H7": 0.03, "H8": 0.03}, "work_function_eV": {"clean": 4.95, "with_it": 4.62}, "d_band_centre_of_the_bonded_atoms_when_clean_eV": -2.12, "largest_move_of_a_slab_atom_Å": 0.27, "wavenumbers_cm-1": "135 218 254 354 407 458 538 615 633 732 774 793 914 1008 1066 1094 1107 1209 1376 1404 2937 2986 3003 3017", "poses_and_their_eV_above_it_on_the_structures_mesh": [["C to 1 Ir and 1 Si; C to 2 Ir; C to 1 Ir; C to 1 Si", 0.0], ["C to 1 Ir and 1 Si; C to 2 Ir; C to 1 Ir; C to 1 Si", 0.13], ["C to 1 Ir and 1 Si; C to 1 Ir; C to 1 Si", 0.21]], "structure_Å": "C1 0.00 0.00 1.01; H2 -0.46 -0.35 1.95; C3 1.41 -0.44 0.86; C4 2.46 -0.15 1.74; H5 2.30 0.67 2.44; C6 3.57 -1.13 2.01; H7 4.42 -0.66 2.53; H8 3.23 -2.00 2.60; Ir(s) -1.00 -0.88 -0.71; Si(s) -0.73 1.52 0.13; Ir(s) 1.58 -1.81 -0.73; Ir(s) 3.05 0.70 -0.51; Si(s) 4.00 -1.53 0.21"}, "run_times": ["a search for a fragment's poses with the learned potential PET-MAD (104 atoms): 368 s on 16 vCPUs (AMD EPYC).", "relaxations with a learned potential, and not DFT (104 atoms): 21 s on one shared H100.", "rev-vdW-DF2 relaxation of a slab, 5 runs (96 to 104 atoms): 55 to 292 s each on 16 vCPUs (AMD EPYC, Intel Xeon).", "rev-vdW-DF2 single point on a slab, with a search for lower electronic states, 3 runs (96 to 104 atoms): 24 to 341 s each on 16 vCPUs (AMD EPYC, Intel Xeon).", "r²SCAN+rVV10 single point on a slab, with a search for lower electronic states, 2 runs (96 to 104 atoms): 126 to 393 s each on 16 vCPUs (AMD EPYC, Intel Xeon).", "optB88-vdW single point on a slab, with a search for lower electronic states, 2 runs (96 to 104 atoms): 24 to 64 s each on 16 vCPUs (AMD EPYC).", "RPBE single point on a slab, with a search for lower electronic states, 2 runs (96 to 104 atoms): 22 to 30 s each on 16 vCPUs (AMD EPYC, Intel Xeon).", "rev-vdW-DF2 force constants of an adsorbate by finite differences in the DFT code, 2 runs (104 atoms): 440 to 1,223 s each on 16 vCPUs (AMD EPYC, Intel Xeon)."]}